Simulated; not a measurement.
{"step": "Hf(HCl)CpNCl2* → HfCpNCl2* + HCl*", "abbreviations": {"Cp": "cyclopentadienyl, C5H5"}, "face": "HfN(100)", "about": "Part of a network of reactions for the thermal atomic layer deposition of HfN on itself. The slab was cut from the crystal at rev-vdW-DF2's lattice (a = 4.529 Å), and is 6.9 Å thick, with its lowest 50% of atoms held and Hf and N outermost. In rev-vdW-DF2 it had the lowest surface energy of 6 endings with the film's own formula, of 6 low-index faces that aren't polar, each in its smallest cell. In rev-vdW-DF2's tests of this slab with Cl, CO and an adatom, a finer k-mesh than the energies' moved an energy of adsorption by up to 0.02 eV (1.1%), a wider cell (where the site was the same) by 0.01 eV (0.6%), and more held layers by 0.07 eV (3.0%), where the percentages are of those energies' mean size. Its low work function can bring the program's warning of density in the vacuum, but 7.5 Å more vacuum moved the energies of NH₃, NH₂ and Br by at most 0.001 eV (0.1% of their binding). Vibrations are taken on a rigid slab, so by the reduced mass the stretch of a bond to one of its N, other than H's, can be a quarter or more too low.", "method": "Plane-wave PAW DFT in our DFT code. rev-vdW-DF2 made the structures and vibrations, from starts that learned potentials proposed, and r²SCAN+rVV10, optB88-vdW and RPBE are single points on those structures. optB88-vdW is close kin to rev-vdW-DF2, so their agreement shows little, and RPBE has no dispersion, so it binds large fragments too weakly. A star marks what is adsorbed. Each fragment is alone in its cell on a clean face, where a film that grows is crowded and rough. Energies are electronic, with no zero-point energy unless they say so. The slab is Hf60N60, with its lowest 60 atoms held, in a cell of 1.54 nm² by 27.5 Å, with a dipole correction. Its k-mesh is 2×2 shifted for structures and 3×3 shifted for energies, which are extrapolated from a Gaussian smearing of 0.2 eV. Each energy had a search for lower electronic states. rev-vdW-DF2's also tested for a magnet, and the other methods have spin only where it found one. Wavenumbers are with the slab held still, so by the reduced mass the stretch of a bond to one of its atoms is too low, by up to about half where that atom is much the lighter. Reactants and products are each at their lowest found, and apart, from runs that aren't among those timed here. Atoms count as bonded within 1.22 times the sum of their covalent radii plus 0.1 Å, and hollows of different stacking aren't told apart.", "search": "The learned potential PET-MAD began 18 scans and 40 guesses with the bonds half made, and refined the lowest, which it also tried at 24 other places. Another learned potential climbed from 32 copies of the lowest tops. A second search began from a low pose of Hf(HCl)CpNCl2* that DFT had relaxed. DFT tried 4 of the lowest paths, and a lower one may exist. Moves between sites and conformers are taken to be faster than the step. One calculator jumped between all these structures, which is the likely cause of any warning on its trajectory's energy.", "known_errors": ["Against 15 barriers of small molecules on Ru, Rh, Ir and NiAl, derived from measurements (three are those of functionals that match molecular beams, one of them RPBE), the mean absolute error was 0.41 eV (46% of the mean size) in rev-vdW-DF2, 0.50 (55%) in r²SCAN+rVV10, 0.35 (39%) in optB88-vdW and 0.16 (18%) in RPBE. On average rev-vdW-DF2 put the 7 from the gas 0.56 eV (77%) too low, the 5 splittings on the surface 0.29 eV (31%) too low and the 3 recombinations 0.28 eV (22%) too high. In rev-vdW-DF2, 29 differences between them of over 0.2 eV (0.87 on average) were 58% off, and 86% had the right sign. So rev-vdW-DF2 missed our pass mark (0.2 eV and 25%, with differences under 50% off and 85% right in sign). RPBE met it. Trends between faces are barely tested. No measured case had a halogen, a precursor or a large ligand, or was on Mo or a silicide.", "In all 26 whole reactions that were checked against tabulated enthalpies (of metal halides, carbonyls and RuO₄), all four methods put the way from the gaseous precursor to the film too far uphill, by a mean 1.6 to 1.9 eV a molecule (47% to 57% of the mean size). Their spread doesn't show this error, and how it's shared among the steps is unknown.", "A random 162 steps were searched again on PET-MAD alone, about three times as hard and from another seed. In rev-vdW-DF2 its top was over 0.1 eV lower (about 14% of a typical barrier) in 24, and that much higher in 11. Only 10 of the lower ones were converged saddles that lead to the products, and those were at most 0.5 eV lower.", "As a test of the program alone, VASP made r²SCAN+rVV10 single points on the same structures for 1099 steps of smaller fragments without spin. Its barriers differed from our DFT code's by a mean 0.004 eV (0.6% of their mean size), and by at most 0.03."], "outcome": "On the lowest proposed path DFT couldn't converge this step's saddle, so the barrier is only an estimate, which may be too high or too low. The top is no stationary point: DFT relaxed it with its reacting coordinates held where PET-MAD's path was highest, and with springs on any other bond within the adsorbate that was about to part. ", "in_rev-vdW-DF2": {"apart": {"Hf(HCl)CpNCl2*": "Hf to 4 Hf and 1 N; C to 1 Hf (×3); Cl to 1 Hf (×2); N to 1 Hf", "HfCpNCl2*": "Hf to 4 Hf and 1 N; C to 1 Hf; Cl to 1 Hf (×2); N to 1 Hf"}, "at_the_top": {"bonds_to_the_slab_Å": {"Hf1–N(s)": [2.15], "Hf1–Hf(s)": [3.0, 3.08, 3.37, 3.38], "C6–Hf(s)": [2.77], "C8–Hf(s)": [2.37], "C10–Hf(s)": [2.75], "Cl14–Hf(s)": [2.61], "Cl15–Hf(s)": [2.65], "N16–Hf(s)": [1.97]}, "own_bonds_Å": {"C2–C4": 1.42, "C4–C6": 1.42, "Hf1–C8": 2.52, "C6–C8": 1.49, "Hf1–H9": 2.12, "C8–H9": 1.17, "C2–C10": 1.42, "C8–C10": 1.49, "Cl12–H13": 1.31, "Hf1–Cl14": 2.56, "Hf1–Cl15": 2.71, "Hf1–N16": 1.9}, "bader_charge_e": -2.0, "bader_charges_e": {"Hf1": 1.96, "C2": -0.13, "C4": -0.12, "C6": -0.21, "C8": -0.42, "C10": -0.21, "Cl12": -0.35, "Cl14": -0.71, "Cl15": -0.74, "N16": -1.42}, "work_function_eV": {"clean": 2.87, "with_it": 3.89}, "d_band_centre_of_the_bonded_atoms_when_clean_eV": 1.44, "largest_move_of_a_slab_atom_Å": 0.37, "structure_Å": "Hf1 0.00 0.00 2.20; C2 1.94 4.39 2.55; H3 1.83 5.45 2.78; C4 3.16 3.68 2.56; H5 4.14 4.10 2.80; C6 2.89 2.30 2.37; H7 3.58 1.49 2.62; C8 1.41 2.08 2.34; H9 1.04 1.50 3.28; C10 0.88 3.47 2.34; H11 -0.17 3.67 2.58; Cl12 1.75 -3.59 5.25; H13 1.92 -2.81 4.22; Cl14 -1.07 -2.30 2.57; Cl15 2.34 -1.31 2.58; N16 -1.64 0.95 2.15; Hf(s) -1.17 -2.25 -0.03; Hf(s) 1.23 1.77 0.00; Hf(s) 2.03 -1.46 -0.05; Hf(s) -2.01 0.99 0.21; N(s) 0.03 -0.24 0.06; Hf(s) 4.25 2.49 -0.04; Hf(s) 0.44 4.78 -0.04"}}, "notes": ["HCl* has no energy, as it relaxed to Cl* + H*.", "Whatever has over nine atoms other than H is in a wider cell than the rest. Each energy is taken against its own cell's clean slab."], "doubts": ["Some of these results are doubtful; see the notes after them."], "notes_on_the_results": {"doubts": ["Hf(HCl)CpNCl2* has a ring that lies on the slab, and holds its Hf by only one carbon, so it's well on the way to splitting.", "No minimum was found for HCl on this face, so the barrier leaves out the products. With HCl as a gas they lie 0.71 eV above the reactants in rev-vdW-DF2, and 0.53 eV above this top, so freeing it takes at least that much more."]}, "run_times": ["a search for a fragment's poses with the learned potential PET-MAD (136 atoms): 1,181 s on 16 vCPUs (Intel Xeon).", "a search for a step's saddles with the learned potential PET-MAD, 2 runs (136 atoms): 1,347 to 1,929 s each on 16 vCPUs (Intel Xeon).", "rev-vdW-DF2 search for a saddle and its ends in our DFT code, with the learned potential PET-MAD choosing the steps, 4 runs (136 atoms): 1,253 to 14,804 s each on 16 vCPUs (AMD EPYC, Intel Xeon).", "rev-vdW-DF2 relaxation of a slab in our DFT code (120 atoms): 125 s on 16 vCPUs (AMD EPYC).", "a run of our DFT code that needed more memory, 2 runs (120 to 136 atoms): 294 to 345 s each on 16 vCPUs (AMD EPYC).", "rev-vdW-DF2 single point on a slab in our DFT code, with a search for lower electronic states, 2 runs (120 to 136 atoms): 814 to 1,102 s each on 32 vCPUs (Intel Xeon).", "r²SCAN+rVV10 single point on a slab in our DFT code, with a search for lower electronic states, 2 runs (120 to 136 atoms): 691 to 994 s each on 16 vCPUs (AMD EPYC, Intel Xeon).", "optB88-vdW single point on a slab in our DFT code, with a search for lower electronic states, 2 runs (120 to 136 atoms): 190 to 323 s each on 16 vCPUs (AMD EPYC, Intel Xeon).", "RPBE single point on a slab in our DFT code, with a search for lower electronic states, 2 runs (120 to 136 atoms): 162 to 226 s each on 16 vCPUs (AMD EPYC, Intel Xeon).", "rev-vdW-DF2 single point on a slab in our DFT code, with a search for lower electronic states (120 atoms): 122 s on 16 vCPUs (AMD EPYC).", "searches for saddles and their ends with a learned potential, and not DFT (136 atoms): 35 s on one shared H100.", "rev-vdW-DF2 relaxation of a held top in our DFT code, with the learned potential PET-MAD choosing the steps (136 atoms): 200 s on 16 vCPUs (AMD EPYC).", "rev-vdW-DF2 force constants of an adsorbate by finite differences in our DFT code, 3 runs (136 atoms): 1,211 to 1,869 s each on 16 vCPUs (AMD EPYC)."]}